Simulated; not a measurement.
{"formula": "Ca2Ti7O16", "space_group": "R-3", "property": "barrier to an ion's migration", "of": {"ion": "O", "charge": -2, "mechanism": "vacancy", "path": "the easiest that leads in all three directions"}, "method": {"name": "r²SCAN in a supercell, on paths from nudged elastic bands in the learned potential PET-MAD", "program": "The DFT code, with UPET 0.3.1 and ASE 3.30 for the paths", "known_error": "For doubly charged ions in crystals without moments we have compared only four barriers with measurements, which plain r²SCAN missed by 0.1 to 0.3 eV, three of them too low."}, "notes": ["The barrier is the least energy, above the lowest form of one isolated vacancy, at which the hops that were found join into one network in three directions. The energy to make the vacancy, its binding to other defects, and zero-point motion are left out.", "The supercell has 100 atoms and repeats every 10.8 Å, with the crystal's lattice held. The vacancy is made by removing O²⁻, against a uniform background charge, so no polaron goes with it.", "The potential's own figures come from structures that the learned potential PET-MAD relaxed and DFT didn't. The potential was trained on r²SCAN, and has no notion of charge.", "An element's sites are numbered in the order in which the structure lists them.", "The search follows a limited number of forms and hops, and can miss a lower path.", "Fixed settings of the search for hops, unless a run says otherwise: BFGS relaxes the defect's forms to 0.015 eV/Å or for 150 steps, whichever comes first. Each hop is first relaxed halfway along, in up to 5 of the roomiest ways past the atoms in between. Only hops that may bear on a barrier, and a few more, get a band, by one of those ways. Another way gets one only if its middle lies below that band's top, so a lower way can be missed. A band starts with 5 to 9 images between its ends, and has springs of 1 eV/Å² and the improved tangent. FIRE moves it to 0.3 eV/Å or for 25 steps, and then, with its top image climbing and looser limits for the others, to 0.04 eV/Å or for 80 steps. A band that passes a resting place is split there. A top image that hasn't settled is then moved on its own, by BFGS. A hop is given up if its ends relax to other places, if over 0.12 eV/Å is left on its top image, or if an atom jumps over 2.2 Å between images. In a larger cell BFGS relaxes each form and saddle to 0.01 eV/Å or for 110 steps, with a saddle kept from moving along its unstable mode, or along its band if none is found. It counts as lost there if its fastest atom's distance to one of its 4 nearest neighbours changes by over 0.3 Å. Any band still running 120 minutes into the search is stopped, and so is any relaxation at 180 minutes.", "Fixed settings of the denser bands in PET-MAD: up to 12 hops that still have no saddle, and may decide the easiest path or the barrier that was asked for, get such bands from two starts, and keep the lower. Those have 7 to 35 images between their ends, whatever number the run has set, and springs of 5 eV/Å². FIRE moves them whole for up to 250 steps, and only then do their top images climb, by BFGS. They are given up 220 minutes into the search, and in this potential the search's other two limits on time are 180 minutes longer than usual.", "Fixed settings of DFT's correction of a hop: it takes up to 10 quasi-Newton steps, which start from the potential's force constants and move no atom over 0.2 Å. They end once the next is predicted to change the energy by under 0.02 eV, or 0.06 after the last that is allowed, and that change is added. A saddle whose first forces reach 0.15 eV/Å (rms) is also tested by a step off it, if any step is left.", "The remaining notes are on the crystal's structure and ground state.", "The gap in r²SCAN is typically 20 to 30% too narrow, by our tests."], "caution": "Some of these results are doubtful; see the notes after them.", "values": {"barrier_in_all_three_directions_eV": 2.35, "hops_calculated_in_DFT": [{"between": "O3 and O3", "length_Å": 2.69, "saddle_above_the_lowest_form_eV": 2.35}], "neighbours_of_the_moving_ion": {"at_the_limiting_saddle": "1 Ti at 1.77 Å and 1 Ca at 2.16 Å", "nearest_other_atom_there": "O at 2.59 Å", "nearest_Ti_there_had_they_not_moved": "1.57 Å", "nearest_Ti_when_it_is_on_its_lattice_site": "2 at 1.91 to 1.97 Å"}, "by_the_learned_potential_alone": {"barrier_in_all_three_directions_without_size_correction_eV": 2.16, "energies_along_the_limiting_hop_without_size_correction_eV": [1.55, 1.76, 2.0, 2.16, 2.05, 1.8, 1.55], "limiting_hop_bows_by_Å": 0.1}}, "structure": {"cell": {"a": 6.033, "c": 24.752}, "sites": [["Ca", "6c", 0, 0, 0.3327], ["Ti", "3a", 0, 0, 0], ["Ti", "18f", 0.0006, 0.3767, 0.1157], ["O", "6c", 0, 0, 0.2341], ["O", "6c", 0, 0, 0.428], ["O", "18f", 0.0087, 0.7285, 0.9573], ["O", "18f", 0.0186, 0.7327, 0.1367]], "relaxed_in": "r²SCAN", "starting_structure": "a guess, made by putting other elements into another crystal's structure, and relaxing or resizing it with learned potentials"}, "ground_state": {"method": "r²SCAN", "program": "dft", "energy_above_hull_meV_per_atom": 43, "magnetic_order": "none"}, "notes_on_the_results": {"notes": ["As the potential relaxes it in this supercell, without DFT, the vacancy is lowest at O2. It is 0.89 eV higher at O4, 1.55 eV higher at O3 and 1.69 eV higher at O1.", "The path also needs 3 other kinds of hop, with lower saddles, which this calculation left to the potential.", "The barrier isn't corrected for the strain between the defect and its periodic copies, which is often worth 0.1 eV. The potential's correction, from a cell of 200 atoms (12.1 Å), wasn't applied, since its energies shift there against each other by up to 0.28 eV, which for an anion's vacancy may come from a change of its charge in the potential, and not from strain. With the larger cell's energies, the potential's own barrier would go from 2.16 to 2.25 eV. No elastic band was run there, and its forms and saddles were only relaxed again, so one of them may have turned into another. By a sum over point charges, the charge's interaction with its copies makes the barrier too high by about 0.4 eV divided by the static permittivity, which wasn't calculated.", "On the potential's vacancy and saddle, r²SCAN found forces of 0.17 eV/Å (rms). Relaxing them in r²SCAN moved atoms by up to 0.03 Å. That took 1 step for the vacancy and 1 step for the saddle.", "Of 22 candidate hops, the potential has a finished band for 8. With no correction for the cell's size, it has the limiting hop's top at 2.16 eV. The lowest hops that this calculation left to the potential are one from O2 to O4, of 2.37 Å, with its top at 0.95 eV; one from O4 to O4, of 2.46 Å, at 1.26 eV; one from O2 to O3, of 2.58 Å, at 1.56 eV. Those with no finished band include one from O3 to O1, of 2.58 Å, whose roughly relaxed middle lies at 2.30 eV.", "The easiest path, which crosses the crystal in the ab plane, takes 1.39 eV, by a calculation that rests partly on structures which only the potential relaxed.", "In the supercell the potential has 1.26 eV for the saddle that limits its own easiest path, and on the same structures, with no atom moved, a second potential, PET-OMat, has 1.25 eV."]}, "run_times": {"this_property": ["The learned potential PET-MAD, relaxations and nudged elastic bands for a vacancy's hops, then single points of the smaller cell in PET-OMat (99 atoms, at least 8 paths, minima and saddles relaxed again with 199 atoms): 40 min on 16 vCPUs (AMD EPYC).", "The learned potential PET-MAD, finite-difference Hessian to precondition DFT's steps, 2 runs (99 atoms): 86 s to 2.1 min each on 4 vCPUs.", "r²SCAN single point, 5 runs (99 atoms, 1 k-point, charged cell): 23 to 27 s each on 4 vCPUs (AMD EPYC), summing to 2.1 min.", "Together these used 11 vCPU-hours."]}}